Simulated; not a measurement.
{"formula": "Mg2RhPt5", "space_group": "Pbam", "property": "plasma frequency and Fermi velocity", "method": {"name": "r²SCAN", "program": "The DFT code and BoltzTraP2 26.3.1", "known_error": "In our tests on 28 metals, its plasma frequencies missed the measured ones by 13% in the median and were mostly too high, most of all in the magnets Fe and FeSn, at 1.7 and 2.6 times the measured."}, "notes": ["BoltzTraP2 interpolated the bands from 14190 irreducible k-points. The sums over the Fermi surface are at 300 K, without spin–orbit coupling. The plasma frequency is Drude's, unscreened. All electrons are taken to have one mean free path λ, which isn't calculated. Correlations that make electrons heavier are left out."], "values": {"plasma_frequency_eV": 5.57, "rms_fermi_velocity_1e5_m_per_s": 4.51, "resistivity_times_mean_free_path_1e-16_ohm_m2": 7.91, "lowest_plasma_frequency_eV": 5.42, "highest_plasma_frequency_eV": 5.78, "resistivity_times_mean_free_path_along_best_axis_1e-16_ohm_m2": 7.47, "resistivity_times_mean_free_path_along_worst_axis_1e-16_ohm_m2": 8.27}, "structure": {"cell": {"a": 5.544, "b": 11.092, "c": 3.906}, "sites": [["Mg", "4g", 0.2504, 0.1256, 0], ["Rh", "2b", 0, 0, 0.5], ["Pt", "2d", 0, 0.5, 0.5], ["Pt", "4g", 0.2481, 0.8776, 0], ["Pt", "4h", -0.0002, 0.7519, 0.5]], "relaxed_in": "r²SCAN", "starting_structure": "a calculated one from the Alexandria database"}, "ground_state": {"method": "r²SCAN", "program": "dft", "energy_above_hull_meV_per_atom": 15, "magnetic_order": "none"}, "notes_on_the_results": {"notes": ["The plasma frequency is 5.78 eV along c, 5.49 along a and 5.42 along b, with a root mean square of 5.57. On their own k-mesh, these sums have 0.87 states per eV and atom at the Fermi level.", "The resistivity times λ is 7.47 × 10⁻¹⁶ Ω m² along c, 8.03 along a and 8.27 along b, with a harmonic mean of 7.91."]}, "run_times": {"this_property": ["r²SCAN single point with band energies, 45 runs (16 atoms, 180 k-points): from 15 s (bands at 64 k-points) to 86 s (bands at 709 k-points) on 16 vCPUs, summing to 30 min.", "BoltzTraP2, band interpolation and Boltzmann transport, 5 runs (16 atoms, 12 bands): from 3 s (64 irreducible k-points) to 53 s (2,628 irreducible k-points) on 4 vCPUs (AMD EPYC), summing to 75 s.", "BoltzTraP2, band interpolation and Boltzmann transport, 2 runs (16 atoms, 12 bands): 2.8 min (7,092 irreducible k-points) and 14 min (14,190 irreducible k-points) on 32 vCPUs (Intel Xeon).", "Together these used 17 vCPU-hours."]}}